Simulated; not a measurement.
{"formula": "Sc5NiIn4", "space_group": "P4/mmm", "property": "plasma frequency and Fermi velocity", "method": {"name": "r²SCAN", "program": "The DFT code and BoltzTraP2 26.3.1", "known_error": "In our tests on 28 metals, its plasma frequencies missed the measured ones by 13% in the median and were mostly too high, most of all in the magnets Fe and FeSn, at 1.7 and 2.6 times the measured."}, "notes": ["BoltzTraP2 interpolated the bands from 120 irreducible k-points. The sums over the Fermi surface are at 300 K, without spin–orbit coupling. The plasma frequency is Drude's, unscreened. All electrons are taken to have one mean free path λ, which isn't calculated. Correlations that make electrons heavier are left out.", "These are the figures of the magnetic order that is given, and can change much with that order.", "The remaining notes are on the crystal's structure and ground state.", "r²SCAN can give a metal moments that are too large, or that the real one lacks, and can choose the wrong order."], "caution": "The crystal's structure or ground state is in some doubt; see the notes after the results.", "structure": {"cell": {"a": 3.199, "c": 20.492}, "sites": [["Sc", "1a", 0, 0, 0], ["Sc", "2g", 0, 0, 0.2129], ["Sc", "2g", 0, 0, 0.4258], ["Ni", "1d", 0.5, 0.5, 0.5], ["In", "2h", 0.5, 0.5, 0.1063], ["In", "2h", 0.5, 0.5, 0.318]], "relaxed_in": "r²SCAN", "starting_structure": "a calculated one from the Alexandria database"}, "values": {"plasma_frequency_eV": 3.95, "rms_fermi_velocity_1e5_m_per_s": 4.85, "resistivity_times_mean_free_path_1e-16_ohm_m2": 16.8, "lowest_plasma_frequency_eV": 3.6, "highest_plasma_frequency_eV": 4.11, "resistivity_times_mean_free_path_along_best_axis_1e-16_ohm_m2": 15.1, "resistivity_times_mean_free_path_along_worst_axis_1e-16_ohm_m2": 21.8, "spin_polarisation_of_current_percent": -7}, "ground_state": {"method": "r²SCAN", "program": "dft", "energy_above_hull_meV_per_atom": 28, "magnetic_order": "ferrimagnetic", "kind_of_order_is_decided_in_this_method": false}, "notes_on_the_results": {"notes": ["The plasma frequency is 4.11 eV in the ab plane and 3.60 along c, with a root mean square of 3.95.", "The resistivity times λ is 15.1 × 10⁻¹⁶ Ω m² in the ab plane and 21.8 along c, with a harmonic mean of 16.8.", "The mean plasma frequency is 2.69 eV for the majority spin and 2.88 eV for the minority spin, which add in squares. In these sums the two spins have 0.30 and 0.23 states per eV and atom, with root-mean-square velocities of 4.40 and 5.39 × 10⁵ m/s. With one relaxation time, the current's spin polarisation is 7%, in favour of the minority spin.", "The remaining notes are on the crystal's structure and ground state.", "The magnetic order is undecided, since the lowest states are too close to rank with confidence."]}, "run_times": {"this_property": ["r²SCAN single point with band energies, 3 runs (10 atoms, 484 k-points, spin-polarised): from 19 s (bands at 57 k-points) to 33 s (bands at 320 k-points) on 16 vCPUs (AMD EPYC), summing to 77 s.", "BoltzTraP2, band interpolation and Boltzmann transport, 2 runs (10 atoms, 18 bands): 12 s (57 irreducible k-points) and 14 s (120 irreducible k-points) on 4 vCPUs (Intel Xeon).", "Together these used 22 vCPU-minutes."]}}